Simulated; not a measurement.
{"what": "Modifying a surface, as before an etch: added Br, on bare HfN(100)", "coverage": "12 Br atoms in the cell, which is 14.7 per nm², or 3/2 for each (1×1) cell of the unreconstructed face", "series": "The coverage changes, through 1, 2, 4, 6, 8 and 12 in the cell.", "method": "Plane-wave PAW DFT in our DFT code, with a smooth cutoff centred on 570 eV, a shifted 4×4 mesh, a dipole correction, and Gaussian smearing of 0.2 eV, extrapolated to zero. Slabs and gases were relaxed in r²SCAN+rVV10. RPBE and rev-vdW-DF2 are single points on the r²SCAN+rVV10 structures and lattice, and of those only rev-vdW-DF2 has dispersion. The cell keeps the untreated lattice, so a modified layer can be strained. Energies have no zero-point, thermal or spin–orbit terms, and none is a barrier. Each slab's energy had a search for lower electronic states, spin-polarised ones included. Each gas is the lowest of a few shapes, in each functional's own lowest spin, which needn't be the measured ground state.", "starting_surface": "Hf₃₂N₃₂, over 81.5 Å². The slab was cut from the bulk crystal, with 4 atomic layers. The lowest 2 are held at the bulk's places.", "search": "Basin hopping with short anneals, on the learned potentials PET-MAD-XS and PET-MAD-S (1.6), which have no spin, tried 12,903 structures, with the added atoms on the surface, in its bonds and beneath it. From the lowest, 400 more were tried on another learned potential. In at least one round the lowest there didn't count, as part of its layer had come off or stood too high. The lowest structures on like materials and with other added elements were also tried here, first on a learned potential. The surface's own atoms could move, but none was added or lost. A structure didn't count if a molecule had come off, if two like added atoms had bonded, if one lay among the held atoms, or if it stood over 6 Å above the starting top. As that limit had refused lower structures here, a last search of 3,417 more, and then on the other potential, allowed 9 Å. DFT calculated 23 of them and relaxed 4, with PET-MAD-S choosing the optimiser's steps. DFT ranked them without spin, apart from the few that had a search for lower states, and then tried 21 of the others again with spin. The lowest in this cell needn't be the real surface's form, nor one that it can reach.", "known_errors": "This surface's values haven't been checked against measurements. On elemental metals, r²SCAN+rVV10 overbound 14 measured adatoms by a mean 12% of their bonds (0.41 eV), and RPBE erred by 5%. Against nine measured enthalpies of reactions among main-group gases, the bare electronic energies were off by a mean 2% (0.16 eV) in r²SCAN+rVV10, 8% in RPBE, 5% in rev-vdW-DF2 and 2% in HSE06. Against four of tungsten's fluorides, which also lack spin–orbit coupling, r²SCAN+rVV10 overbound by a mean 7% (0.9 eV). Removal energies haven't been checked against measurements, and aren't etch rates. They can jump by several eV between coverages, with how well the hole heals. Of about 1,600 whose remaining atoms another calculation also reached, a fifth were over 10% lower with the rest in its lowest known form. RPBE's removal energies can be far below the others'. In one test each on Si, TiN and HfO₂, relaxing the slabs in RPBE at its own volume raised them by 1, 5 and 19% (up to 0.65 eV), which closed under a fifth of that difference. A second search, twice as hard and from another seed, ended over 0.05 eV a cell above or below the first in 3 of 78 plain overlayers, and in 33 of 76 rebuilt layers. Those 33 differed by a median 3% of the mean reaction energy (0.04 eV), and four by over 10%. On the same structures and one k-point, VASP differed from our DFT code by a mean 0.7% in both 173 reaction energies (0.01 eV) and 100 removal energies (0.03 eV). Lower structures can still have been missed. A rebuilt layer's shift of levels depends on the structure that its search ended in, which all the methods share. In 76 such layers a second search moved it by a mean 22% (0.24 eV) in r²SCAN+rVV10, and by up to 2 eV, with a change of sign. It moved 78 plain overlayers' shifts by a mean 4%, and seven of those by 0.05 to 0.5 eV.", "doubts": ["Some of these results are doubtful; see the notes after them."], "lowest_structure_in_r²SCAN+rVV10": "Back bonds broken in the cell: 28. Added atoms that lie beneath a neighbour: 0. Atoms other than H, N, O, S and halogens that lie over 1.2 Å from the starting places that they best match: 4 Hf (up to 4.4 Å; 4 lifted by over 1.5 Å, and at most 3.8). New bonds among the surface's own atoms: 4 Hf–N.", "reaction_energies_eV (negative is downhill)": [{"reaction": "1/2 Br₂(g) → Br(surface)", "mean_from_the_starting_surface": {"r²SCAN+rVV10": -2.21, "RPBE": -1.6, "rev-vdW-DF2": -1.86}, "methods_on_its_sign": "they agree", "mean_from_8_to_12_in_the_cell": {"r²SCAN+rVV10": -1.27, "RPBE": -1.21, "rev-vdW-DF2": -0.93}}, {"reaction": "Br(g) → Br(surface)", "mean_from_the_starting_surface": {"r²SCAN+rVV10": -3.38, "RPBE": -2.72, "rev-vdW-DF2": -3.1}, "methods_on_its_sign": "they agree"}, {"reaction": "HBr(g) → Br(surface) + 1/2 H₂(g)", "mean_from_the_starting_surface": {"r²SCAN+rVV10": -1.69, "RPBE": -1.13, "rev-vdW-DF2": -1.42}, "methods_on_its_sign": "they agree"}], "taking_off_an_atom": {"about": "The energy to take one atom of the surface into the gas, alone or with ligands from within 5 Å. PET-MAD-S ranked up to 12 unlike atoms that have enough within that reach, mostly with only their own and the nearest others, and DFT relaxed what the easiest of those left behind. That had no further search, so each value is an upper bound on its reaction's energy in this cell. A lone atom was taken from a modified site. Bonds and moves are net changes, since a like atom can drop into the hole. Only these products were tried.", "from_this_surface": [{"leaves_as": "Hf(g)", "its_unpaired_electrons_in_r²SCAN+rVV10": 2, "energy_eV": {"r²SCAN+rVV10": 15.28, "RPBE": 13.1, "rev-vdW-DF2": 14.55}, "methods_on_the_sign": "they agree", "bonds_cut": {"Hf–N": 2, "Hf–Br": 4}, "atoms_tried": 1, "largest_move_of_the_rest_Å": 0.5, "doubts": ["Some of these results are doubtful; see the notes after them."], "notes_on_the_results": {"doubts": ["In r²SCAN+rVV10 the program warned of: density in vacuum.", "In RPBE the program warned of: density in vacuum.", "In rev-vdW-DF2 the program warned of: density in vacuum."]}}, {"leaves_as": "HfBr₄(g)", "its_unpaired_electrons_in_r²SCAN+rVV10": 0, "energy_eV": {"r²SCAN+rVV10": 6.92, "RPBE": 3.53, "rev-vdW-DF2": 6.22}, "methods_on_the_sign": "they agree", "bonds_cut": {"Hf–Br": 4, "Hf–N": 2}, "its_ligands": "It had 4 of its 4 ligands already.", "atoms_tried": 1, "largest_move_of_the_rest_Å": 0.54, "doubts": ["Some of these results are doubtful; see the notes after them."], "notes_on_the_results": {"doubts": ["It's magnetic in r²SCAN+rVV10 (1.7 μB over all atoms) but hardly or not at all in RPBE, so that may be r²SCAN's known excess of magnetism.", "In r²SCAN+rVV10 the program warned of: density in vacuum.", "In RPBE the program warned of: density in vacuum.", "In rev-vdW-DF2 the program warned of: density in vacuum."]}}], "from_the_starting_surface": [{"leaves_as": "Hf(g)", "its_unpaired_electrons_in_r²SCAN+rVV10": 2, "energy_eV": {"r²SCAN+rVV10": 8.68, "RPBE": 7.59, "rev-vdW-DF2": 8.72}, "methods_on_the_sign": "they agree", "bonds_cut": {"Hf–N": 5}, "atoms_tried": 1, "largest_move_of_the_rest_Å": 0.16}]}, "the_modified_layer": {"about": "All in r²SCAN+rVV10, as means over each group. For the surface's own atoms, two numbers are the values before and after the modification. Bonds are judged by distance. A back bond joins two of the starting surface's atoms, other than H and terminal groups, and counts as broken once it's 25% longer or another atom has gone into it. ICOHP (more negative for a stronger covalent bond, and not a bond energy) and the bond order ICOBI come from our DFT code's own, still provisional projection, and compare only between bonds of the same elements. Bader's charges are left out where their basins are in doubt. Löwdin's depend on the projection, and show only trends.", "added_atoms": [{"atoms": "8 Br, bonded to 2 Hf", "height_over_those_Å": 1.17, "Bader_charge_e": -0.63, "Löwdin_charge_e": -0.23, "Br–Hf": {"length_Å": 2.737, "ICOHP_eV": -2.98, "ICOBI": 0.52}}, {"atoms": "4 Br, bonded to 3 Hf", "height_over_those_Å": 0.86, "Bader_charge_e": -0.7, "Löwdin_charge_e": -0.21, "Br–Hf": {"length_Å": 2.805, "range_Å": [2.75, 2.85], "ICOHP_eV": -2.49, "ICOBI": 0.35}}], "lowest_and_highest_added_atom_over_the_starting_top_Å": [0.44, 5.7], "mean_distance_to_the_nearest_like_added_atom_Å": {"Br": 3.46}, "the_surface's_atoms": [{"atoms": "4 Hf, bonded to 1 Br of the added atoms", "rise_Å": -0.05, "Bader_charge_e": [1.95, 2.13], "change_of_Löwdin_charge_e": 0.16, "back_bonds_an_atom": {"before": 6.0, "kept": 5.0, "broken": 1.0}, "kept_back_bonds": {"to": "N", "length_Å": [2.256, 2.249], "ICOHP_eV": [-3.53, -3.93], "ICOBI": [0.435, 0.545]}}, {"atoms": "4 Hf, bonded to 2 Br of the added atoms", "rise_Å": 0.72, "Bader_charge_e": [2.04, 2.37], "change_of_Löwdin_charge_e": 0.23, "back_bonds_an_atom": {"before": 5.0, "kept": 3.0, "broken": 2.0}, "kept_back_bonds": {"to": "N", "length_Å": [2.262, 2.004], "ICOHP_eV": [-3.99, -6.94], "ICOBI": [0.564, 0.99]}}, {"atoms": "4 lifted Hf, bonded to 4 Br of the added atoms", "rise_Å": 3.82, "Bader_charge_e": [2.04, 2.37], "change_of_Löwdin_charge_e": 0.21, "back_bonds_an_atom": {"before": 5.0, "kept": 1.0, "broken": 4.0, "new": {"N": 1.0}}, "kept_back_bonds": {"to": "N", "length_Å": [2.264, 2.037], "ICOHP_eV": [-3.98, -6.32], "ICOBI": [0.563, 0.935]}}], "broken_back_bonds_in_the_cell": 28, "the_cell's_net_and_summed_absolute_moments_μB": {"after": [1.43, 1.4], "note": "1.3 of that last sum lies on the held atoms at the slab's back, and not in the modified layer."}}, "levels_eV": {"work_function_before_and_after": {"r²SCAN+rVV10": [2.45, 4.77], "RPBE": [2.22, 4.62], "rev-vdW-DF2": [2.84, 4.94]}, "its_change": {"r²SCAN+rVV10": 2.32, "RPBE": 2.4, "rev-vdW-DF2": 2.1}}, "other_structures": {"others_that_r²SCAN+rVV10_relaxed_to_within_0.01_to_0.2_eV_a_cell": 0, "some_with_other_sites_or_bonds (which needn't be the next lowest)": [{"r²SCAN+rVV10_energy_above_this_one_eV_a_cell": 0.25, "added_atoms": "4 Br bonded to 1 Hf; 4 Br bonded to 2 Hf, with at least one of those over 0.6 Å above it; 3 Br bonded to 2 Hf; 1 Br bonded to 3 Hf, with at least one of those over 0.6 Å above it. Broken bonds of the surface's own: 10."}]}, "structure": {"about": "Relaxed in r²SCAN+rVV10, in Cartesian Å, and without its 32 deepest atoms.", "cell": [[9.03, 0.0, 0.0], [0.0, 9.03, 0.0], [0.0, 0.0, 26.0]], "added": ["Br 8.61 0.49 14.54", "Br 4.09 5.00 14.54", "Br 5.00 8.61 14.54", "Br 0.49 4.09 14.54", "Br 6.39 2.70 12.82", "Br 1.88 7.21 12.82", "Br 7.21 6.39 12.81", "Br 2.70 1.88 12.81", "Br 6.69 4.09 9.28", "Br 2.18 8.60 9.28", "Br 8.60 6.69 9.28", "Br 4.09 2.18 9.28"], "others": ["Hf 4.55 6.81 12.51", "Hf 6.81 0.04 12.51", "Hf 0.04 2.29 12.51", "Hf 2.29 4.55 12.51", "N 5.27 8.35 11.38", "N 8.35 0.76 11.38", "N 0.76 3.83 11.38", "N 3.83 5.27 11.38", "Hf 0.48 4.10 9.40", "Hf 5.00 8.62 9.40", "Hf 4.10 5.00 9.40", "Hf 8.62 0.48 9.40", "N 2.26 4.64 8.69", "N 4.64 6.78 8.69", "N 6.78 0.12 8.69", "N 0.12 2.26 8.69", "Hf 6.78 0.02 6.64", "Hf 0.02 2.26 6.64", "Hf 2.26 4.54 6.64", "Hf 4.54 6.78 6.64", "N 9.03 4.51 6.59", "N 9.03 9.03 6.59", "N 4.51 9.03 6.59", "N 4.51 4.51 6.59", "Hf 6.77 4.49 6.46", "Hf 9.01 6.77 6.46", "Hf 2.25 9.01 6.46", "Hf 4.49 2.25 6.46", "N 6.77 6.77 6.46", "N 2.26 6.77 6.46", "N 2.26 2.26 6.46", "N 6.77 2.26 6.46"]}, "notes_on_the_results": {"doubts": ["It's magnetic in r²SCAN+rVV10 (1.4 μB over all atoms) but hardly or not at all in RPBE, so that may be r²SCAN's known excess of magnetism.", "In r²SCAN+rVV10 the program warned of: density in vacuum.", "In RPBE the program warned of: density in vacuum.", "In rev-vdW-DF2 the program warned of: density in vacuum."]}, "run_times": ["r²SCAN+rVV10 relaxation of the starting surface in our DFT code, with other functionals' single points (64 atoms): 7,246 s on 16 vCPUs (Intel Xeon).", "r²SCAN+rVV10 relaxations of a gas in our DFT code, with other functionals' single points, 6 runs (1 to 5 atoms): 29 to 1,340 s each on 8 vCPUs (AMD EPYC, Intel Xeon).", "relaxations with the treatment undone, on the learned potential PET-MAD-S (1.6): 17 s on 32 vCPUs (AMD EPYC 9755).", "r²SCAN+rVV10 relaxations of the surfaces that products leave behind, in our DFT code, with other functionals' single points, 2 runs (63 to 75 atoms): 1,274 to 7,683 s each on 32 vCPUs (AMD EPYC, AMD EPYC 9755).", "basin hopping on the learned potentials PET-MAD-XS and PET-MAD-S (1.6), 3 runs (76 atoms): 861 to 1,772 s each on 16 vCPUs (AMD EPYC).", "random changes to structures, with no calculation, 3 runs: 4 to 5 s each on 4 vCPUs (AMD EPYC 9755, Intel Xeon).", "relaxations with a learned potential, and not DFT, 4 runs (76 atoms): 3 to 20 s each on one shared H100.", "r²SCAN+rVV10 relaxations of a coverage's candidates in our DFT code, with other functionals' single points, 5 runs (76 atoms): 3,780 to 6,987 s each on 32 vCPUs (AMD EPYC, AMD EPYC 9755, Intel Xeon 6975P-C)."]}